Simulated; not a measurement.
{"formula": "ZrIn2", "space_group": "I4_1/amd", "property": "relaxed structure and formation energy", "method": {"name": "r²SCAN", "program": "dft", "known_error": "On alloys and other crystals with few anions or none in our tests, it missed measured formation enthalpies by 0.05 eV per atom and volumes by 1.5% on average. Its competing phases and elements may have used one too. Put on one zero, their energies agreed within 0.13 meV per atom in nine of ten, but about one magnetic run in fifty ended in another state."}, "notes": ["A learned potential took the relaxation's first steps, and DFT finished it. No distortion of lower symmetry was looked for, except any that an order of spins or orbitals brings, so the crystal may be unstable against one.", "The hull is built from a list of measured and predicted phases of these elements, in the same method. Most of those were relaxed by a learned potential and then loosely by DFT, which in a few left the potential's cell as it was.", "In our tests the cohesive energies of 22 transition metals missed by 0.4 eV per atom on average, and a compound carries its elements' errors in proportion.", "The states at the Fermi level are averaged over about 0.1 eV.", "A label such as In1 counts that element's sites, in the structure's order.", "The formation energy is relative to ω-Zr (lower in r²SCAN than its usual form) and tetragonal In."], "values": {"formation_energy_eV_per_atom": -0.4, "energy_above_hull_meV_per_atom": 0, "cohesive_energy_eV_per_atom": 3.9, "band_gap_eV": 0.0, "states_at_fermi_level_per_eV_per_atom": 0.32, "unenhanced_sommerfeld_coefficient_mJ_per_K2_per_mol_of_atoms": 0.74, "density_g_per_cm3": 8.02, "volume_Å3_per_atom": 22.14, "magnetic_order": "none", "dimensions_of_bonding": 3, "is_polar": false, "nearest_neighbours_Å": {"In–In": 2.99, "Zr–In": 3.04}, "neighbours": {"Zr": "10 In at 3.04 to 3.20 Å and 2 Zr at 3.42 Å [cuboctahedron]", "In1": "4 Zr (2 at 3.04 and 2 at 3.06 Å) and 8 In (4 at 3.12, 2 at 3.26 and 2 at 3.27 Å) [cuboctahedron]", "In2": "6 In (2 at 2.99, 2 at 3.26 and 2 at 3.27 Å) and 6 Zr (4 at 3.13 and 2 at 3.20 Å) [cuboctahedron]"}, "lowest_mixture_of_other_formulas": [{"formula": "Zr2In5", "space_group": "P4/mbm", "share_of_atoms": 0.583, "formation_energy_eV_per_atom": -0.363, "structure_is_by_analogy": true}, {"formula": "Zr2In3", "space_group": "P4/m", "share_of_atoms": 0.417, "formation_energy_eV_per_atom": -0.42, "structure_is_from": "Alexandria"}], "energy_above_that_mixture_meV_per_atom": -13}, "measured": ["Measured: formation enthalpy -114.6 kJ/mol (298 K, drop solution calorimetry in liquid aluminium)."], "structure": {"origin_choice": 2, "cell": {"a": 4.406, "c": 27.369}, "sites": [["Zr", "8e", 0, 0.25, 0.2979], ["In", "8e", 0, 0.25, 0.1246], ["In", "8e", 0, 0.25, 0.787]], "relaxed_in": "r²SCAN", "before_relaxation": {"source": "a calculated one from the Materials Project", "space_group": "I4_1/amd", "origin_choice": 2, "cell": {"a": 4.411, "c": 27.367}, "sites": [["Zr", "8e", 0, 0.25, 0.2979], ["In", "8e", 0, 0.25, 0.1245], ["In", "8e", 0, 0.25, 0.787]]}}, "notes_on_the_results": {"notes": ["Another structure of this formula, one built by analogy with a form of ZrGa₂, in space group Cmmm, is level with the crystal, and has nearly the same volume.", "The relaxed crystal is itself among the listed phases, one from the Materials Project, and the Materials Project or the COD lists a sample in its space group.", "No lower state came from starting with parallel spins."]}, "run_times": {"relaxation_and_ground_state": ["r²SCAN single point, 5 runs (12 atoms): from 14 s (49 k-points, spin-polarised) to 29 s (324 k-points) on 4 vCPUs, summing to 1.7 min.", "r²SCAN relaxation, 2 runs (12 atoms, 3 steps): 5 s (144 k-points) and 9 s (324 k-points) on 16 vCPUs (AMD EPYC).", "r²SCAN single point with band energies (12 atoms, 243 k-points, bands at 127 k-points): 12 s on 16 vCPUs (AMD EPYC).", "Together these used 14 vCPU-minutes."]}}